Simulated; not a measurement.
{"title": "Nb dissolved in Mo₃Al", "series": ["Guests in Mo₃Al, on the Al site", "Guests in Mo₃Al, on the Mo site", "Nb in intermetallic compounds, on a host atom's site"], "method": "Plane-wave PAW DFT in our DFT code, in a neutral periodic cell of the ideal crystal, of fixed size, at 0 K, with no zero-point energy or spin–orbit coupling. The learned potential PET-MAD-S 1.6 proposed starting structures, and gives none of the values. r²SCAN relaxed them with quicker settings: a 2×2×2 k-mesh, a smearing of 0.2 eV, coarser grids, larger cores for a host's late metals, and plane waves that fade out around 390 eV. r²SCAN's energies are single points at those structures, on a 5×5×5 mesh (interpolated from a coarser one) with that cutoff at 450 eV and a search for lower electronic and magnetic states, and are extrapolated from a smearing of 0.1 eV to none. PBEsol, RPBE and optB86b-vdW gave single points on the coarse mesh, with spin only where r²SCAN has moments and with those structures stretched to each one's own lattice, and take r²SCAN's correction for the mesh.", "definitions": "A solution energy is that of putting one guest atom in the crystal, and is positive where that costs energy. The guest comes from body-centred cubic Nb. A removed host atom goes to a reservoir at either of two limits. Each is where the host meets that pure element (body-centred cubic Mo; face-centred cubic Al) or, if that comes first, where the other element's vacancies cost nothing. Each method has its own limits, which are named as in r²SCAN. These are outer bounds, which ignore antisites, the host's other compounds and any that the guest would form. A relaxation volume is by how much the defect would swell a free crystal, from the cell's pressure. The strain energy is roughly what that swelling would take off the solution energy, and hasn't been taken off. A route's highest saddle includes the making of any vacancy, and so is its activation energy in equilibrium, along its easiest direction. Routes and sites that aren't listed aren't compared, and may be lower.", "known_errors": "These solution energies haven't been checked against measurements. In compounds, activation energies were on average 51% off the measured ones, and 9 of 10 were too high. That misses our mark for the values. In tests, a final mesh 1.6 times as dense moved 9 solution energies by 0.03 eV on average (0.9% of their size, and 0.06 eV at most). Cells of twice the size moved 15 solution energies by 0.05 eV on average (1.4% of their size, and 0.19 eV at most). VASP in our DFT code's place moved 9 solution energies by 0.01 eV on average (0.3% of their size, and 0.03 eV at most).", "doubts": ["Some of these results are doubtful; see the notes after them."], "host": {"name": "Mo₃Al", "structure": "Cr₃Si type (A15)", "space_group": "Pm-3n (223)", "r²SCAN lattice constants, Å": [4.947, 4.947, 4.947], "r²SCAN bulk modulus, GPa": 235, "supercell": "128 sites, at least 13.99 Å from their images", "formation energy, eV per atom": {"r²SCAN": -0.26, "PBEsol": -0.24, "RPBE": -0.23, "optB86b-vdW": -0.23}, "r²SCAN mean Bader charges, e": {"Mo": -0.39, "Al": 1.18}, "r²SCAN chemical potentials, in eV from the pure elements'": {"Mo-rich": {"Mo": 0.0, "Al": -1.03}, "Al-rich": {"Mo": -0.34, "Al": 0.0}}}, "sites": {"on the Mo site": {"solution energy, eV": {"against pure Mo": {"r²SCAN": -0.19, "PBEsol": -0.14, "RPBE": -0.15, "optB86b-vdW": -0.15}, "Mo-rich": {"r²SCAN": -0.19, "PBEsol": -0.14, "RPBE": -0.15, "optB86b-vdW": -0.15}, "Al-rich": {"r²SCAN": -0.53, "PBEsol": -0.46, "RPBE": -0.46, "optB86b-vdW": -0.45}}, "agreement": "r²SCAN, PBEsol, RPBE and optB86b-vdW put its value against pure Mo from -0.19 to -0.14 eV, a spread of 26% of r²SCAN's value.", "in r²SCAN": {"guest's nearest atoms' distances, Å": {"Mo": [2.49, 2.49, 3.04, 3.04, 3.04, 3.04, 3.04, 3.04, 3.04, 3.04], "Al": [2.78, 2.78, 2.78, 2.78]}, "guest's Bader charge, e": 0.52, "guest's Bader volume, Å³": 14.8, "guest's moment, μB": 0.0, "relaxation volume, Å³": 2.6, "those distances in the perfect crystal, Å": {"Mo": [2.47, 2.47, 3.03, 3.03, 3.03, 3.03, 3.03, 3.03, 3.03, 3.03], "Al": [2.77, 2.77, 2.77, 2.77]}, "guest's distance from the site, Å": 0.0, "largest move of a host atom, Å": 0.02, "strain energy of the fixed cell, eV": 0.0, "atoms around the guest (x y z from it, Å)": "Mo -2.49 0.00 0.00; Mo 2.49 0.00 0.00; Al 1.24 -2.49 0.00; Al -1.24 0.00 -2.49; Al -1.24 0.00 2.49; Al 1.25 2.49 0.00; Mo -1.24 -2.48 -1.24; Mo -1.24 -2.48 1.24; Mo -1.24 2.48 -1.24; Mo -1.24 2.48 1.24; Mo 1.24 1.24 -2.48; Mo 1.24 -1.24 2.48; Mo 1.24 -1.24 -2.48; Mo 1.24 1.24 2.48"}}, "on the Al site": {"solution energy, eV": {"against pure Al": {"r²SCAN": 1.75, "PBEsol": 1.67, "RPBE": 1.56, "optB86b-vdW": 1.6}, "Mo-rich": {"r²SCAN": 0.72, "PBEsol": 0.71, "RPBE": 0.64, "optB86b-vdW": 0.69}, "Al-rich": {"r²SCAN": 1.75, "PBEsol": 1.67, "RPBE": 1.56, "optB86b-vdW": 1.6}}, "agreement": "r²SCAN, PBEsol, RPBE and optB86b-vdW put its value against pure Al from 1.56 to 1.75 eV, a spread of 11% of r²SCAN's value.", "in r²SCAN": {"guest's nearest atoms' distances, Å": {"Mo": [2.8, 2.8, 2.8, 2.8, 2.8, 2.8, 2.8, 2.8, 2.8, 2.8, 2.8, 2.8]}, "guest's Bader charge, e": 0.65, "guest's Bader volume, Å³": 13.9, "guest's moment, μB": 0.0, "relaxation volume, Å³": 6.0, "those distances in the perfect crystal, Å": {"Mo": [2.77, 2.77, 2.77, 2.77, 2.77, 2.77, 2.77, 2.77, 2.77, 2.77, 2.77, 2.77]}, "guest's distance from the site, Å": 0.0, "largest move of a host atom, Å": 0.04, "strain energy of the fixed cell, eV": 0.01, "atoms around the guest (x y z from it, Å)": "Mo 0.00 -2.51 1.24; Mo 0.00 2.51 -1.24; Mo -2.51 -1.23 0.00; Mo 1.24 0.00 -2.51; Mo -1.24 0.00 2.51; Mo -2.51 1.24 0.00; Mo 2.51 -1.24 0.00; Mo 0.00 -2.51 -1.24; Mo -1.24 0.00 -2.51; Mo 2.51 1.24 0.00; Mo 1.24 0.00 2.51; Mo 0.00 2.51 1.24"}}}, "compared": {"Mo-rich": {"lowest of these sites": {"r²SCAN": "Mo site", "PBEsol": "Mo site", "RPBE": "Mo site", "optB86b-vdW": "Mo site"}, "each route's highest saddle over the guest on its lowest site, eV": {"by Mo vacancies": {"r²SCAN": 6.85, "PBEsol": 6.79, "RPBE": 6.26, "optB86b-vdW": 6.51}}}, "Al-rich": {"lowest of these sites": {"r²SCAN": "Mo site", "PBEsol": "Mo site", "RPBE": "Mo site", "optB86b-vdW": "Mo site"}, "each route's highest saddle over the guest on its lowest site, eV": {"by Mo vacancies": {"r²SCAN": 6.5, "PBEsol": 6.48, "RPBE": 5.96, "optB86b-vdW": 6.21}}}}, "notes_on_the_results": {"doubts": ["The route by Mo vacancies has doubts, which its own record lists."]}, "run_times": ["r²SCAN relaxation of the perfect supercell, in our DFT code (128 atoms): 73 s on 16 vCPUs (AMD EPYC).", "r²SCAN single points at the full cutoff, on the fine mesh with a search for lower electronic states, and on the coarse mesh, in our DFT code, 3 runs (128 atoms): 38 to 51 s each on one H100.", "single points in PBEsol, RPBE, optB86b-vdW, in our DFT code, 3 runs (128 atoms): 12 to 14 s each on one H100.", "relaxations of a reference crystal or molecule in each functional, in our DFT code, 8 runs (1 to 8 atoms): 4 to 21 s each on 8 vCPUs (AMD EPYC).", "a search for single sites' forms with the learned potential PET-MAD-S 1.6, which only proposes structures, 2 runs (128 atoms): 94 to 99 s each on 4 vCPUs (AMD EPYC).", "r²SCAN relaxations of one site, in our DFT code, 2 runs (128 atoms): 265 to 267 s each on 8 vCPUs (AMD EPYC 9755)."]}